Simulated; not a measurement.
{"formula": "MnIn2Br6Cl2", "space_group": "C2/m", "property": "magnetic ordering temperature, exchange couplings and magnons", "method": {"name": "r²SCAN+U+rVV10 (U = 1.7 eV on Mn) fit to collinear orders' energies, with a classical Monte Carlo", "program": "The DFT code and UppASD 6.0.2", "known_error": "On oxides and fluorides with a U it was mostly too low, and came within a quarter of the measured ordering temperature for 7 of 9 in our first test but only 1 of 11 in a second, where it gave 0.1 to 2 times the measured one, and it was far too high for a ferromagnetic iodide."}, "notes": ["These values belong to the calculated collinear order, which may well not be the real one, and another order would have others.", "The couplings are from the energies of collinear orders, with the relaxed crystal held. 10 runs were made, in cells of up to 22 atoms. The k-meshes have 18 points.", "The Curie–Weiss temperature is much rougher than an ordering temperature, and can have the wrong sign where couplings compete.", "A coupling's neighbours are the number of such pairs that an atom of its first site has, on average.", "With the same couplings, quantum spins S would have mean-field and Curie–Weiss temperatures (S + 1)/S times as large as these classical ones.", "With a U the couplings and magnons may still be too strong. Classical spins order too low, which can hide that in the temperature.", "The remaining notes are on the crystal's structure and ground state.", "In our tests on five chlorides and bromides, the gap in r²SCAN with a U was up to 1.5 eV too narrow.", "r²SCAN+U+rVV10 can choose the wrong magnetic order, or give one to a crystal that really has none."], "caution": "Some of these results are doubtful; see the notes after them.", "values": {"neel_temperature_K": null, "mean_field_temperature_K": null, "curie_weiss_temperature_K": -2.3, "model_keeps_the_order": null, "magnon_bandwidth_meV": null, "mean_spins_with_what_they_induce_μB": {"Mn": 5.0}, "chief_couplings": [{"pair": "Mn–Mn", "distance_Å": 6.41, "neighbours": 2, "spins": "opposed", "J_meV": -0.17}, {"pair": "Mn–Mn", "distance_Å": 7.74, "neighbours": 2, "spins": "opposed", "J_meV": -0.07}, {"pair": "Mn–Mn", "distance_Å": 8.01, "neighbours": 4, "spins": "half opposed", "J_meV": -0.03}]}, "structure": {"cell": {"a": 14.033, "b": 7.738, "c": 6.411, "beta": 95.09}, "sites": [["Mn", "2a", 0, 0, 0], ["In", "4i", 0.1714, 0, 0.6121], ["Br", "4i", 0.3445, 0, 0.7145], ["Br", "8j", 0.0778, 0.2443, 0.7658], ["Cl", "4i", 0.1585, 0, 0.2339]], "relaxed_in": "r²SCAN+U+rVV10 (U = 1.7 eV on Mn)", "starting_structure": "a calculated one from the Open Quantum Materials Database"}, "ground_state": {"method": "r²SCAN+U+rVV10", "program": "dft", "energy_above_hull_meV_per_atom": 92, "magnetic_order": "antiferromagnetic"}, "notes_on_the_results": {"notes": ["They are fitted to E = −Σ J e·e over pairs of unit vectors, so a positive J favours parallel spins. There are 3 couplings, out to 8.0 Å, which take in those of longer bonds. The fit misses the energies by 0.00 meV per spin, where those energies span 0.54 meV per spin.", "All of one atom's couplings add up to: Mn +0.48 meV. In such a sum each counts as positive where it favours this order. In the model, parallel spins lie 0.54 meV per spin above this order, with the structure held.", "Cooled in UppASD, the model ends in a spiral or canted state, under 0.01 meV per spin below this order. That gain is 1.3% of the cooled state's energy. In that state the Mn–Mn pairs at 8.01 Å that are parallel in this order have a mean cosine of +0.17, and the Mn–Mn pairs at 8.01 Å that are opposed in this order have a mean cosine of −0.49. The gain is under twice what the fit misses its own energies by, so it doesn't show which state is really lower.", "In a classical Monte Carlo (UppASD) the cooled state orders at 0.89 K, against 1.9 K in mean field. Since that state isn't the collinear order that was calculated, neither of its temperatures is given as a value.", "The remaining notes are on the crystal's structure and ground state.", "The crystal's relaxation moved far from the starting structure."]}, "run_times": {"this_property": ["r²SCAN+U+rVV10 single point, 10 runs (22 atoms, 18 k-points, spin-polarised): 10 to 20 s each on 16 vCPUs (Intel Xeon), summing to 2.4 min.", "UppASD, classical Heisenberg Monte Carlo temperature scan with the model's ground state (2 spins and 8 couplings per cell, supercells of some thousands of spins): 29 s on 16 vCPUs (Intel Xeon).", "Together these used 46 vCPU-minutes."]}}